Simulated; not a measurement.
{"formula": "ScMgIrCu", "space_group": "F-43m", "property": "relaxed structure and formation energy", "method": {"name": "r²SCAN", "program": "our DFT code", "known_error": "On alloys and other crystals with few anions or none in our tests, it missed measured formation enthalpies by 0.05 eV per atom and volumes by 1.5% on average. Its competing phases and elements may have used any of our builds. Put on one zero, their energies agreed within 0.13 meV per atom in nine of ten, but about one magnetic run in fifty ended in another state."}, "notes": ["A learned potential took the relaxation's first steps, and DFT finished it. No distortion of lower symmetry was looked for, except any that an order of spins or orbitals brings, so the crystal may be unstable against one.", "The values with spin–orbit coupling rest on a further run, with no atom moved. All the others leave it out. In our tests on six compounds, our DFT code and VASP differed by 0.01 eV per atom on average in the coupling's effect on the formation energy.", "The hull is built from a list of measured and predicted phases of these elements, in the same method. Most of those were relaxed by a learned potential and then loosely by DFT, which in a few left the potential's cell as it was.", "In our tests the cohesive energies of 22 transition metals missed by 0.4 eV per atom on average, and a compound carries its elements' errors in proportion.", "The states at the Fermi level are averaged over about 0.1 eV.", "The formation energy is relative to hcp Sc (ferromagnetic in r²SCAN, unlike the real metal; the moments lower that metal by about 40 meV per Sc atom), hcp Mg, fcc Ir and fcc Cu.", "Our list of phases has no other structure of this formula, so none was compared."], "values": {"formation_energy_eV_per_atom": -0.522, "energy_above_hull_meV_per_atom": 94, "cohesive_energy_eV_per_atom": 4.71, "band_gap_eV": 0.0, "states_at_fermi_level_per_eV_per_atom": 0.52, "unenhanced_sommerfeld_coefficient_mJ_per_K2_per_mol_of_atoms": 1.22, "density_g_per_cm3": 8.52, "volume_Å3_per_atom": 15.84, "magnetic_order": "none", "formation_energy_with_spin_orbit_eV_per_atom": -0.509, "band_gap_with_spin_orbit_eV": 0.0, "states_at_fermi_level_with_spin_orbit_per_eV_per_atom": 0.45, "dimensions_of_bonding": 3, "is_polar": false, "nearest_neighbours_Å": {"Mg–Ir": 2.74, "Sc–Cu": 2.74, "Sc–Ir": 2.74}, "neighbours": {"Sc": "4 Cu at 2.74 Å, 4 Ir at 2.74 Å and 6 Mg at 3.16 Å", "Mg": "4 Ir at 2.74 Å, 4 Cu at 2.74 Å and 6 Sc at 3.16 Å", "Ir": "4 Sc at 2.74 Å, 4 Mg at 2.74 Å and 6 Cu at 3.16 Å", "Cu": "4 Sc at 2.74 Å, 4 Mg at 2.74 Å and 6 Ir at 3.16 Å"}, "lowest_mixture_of_other_formulas": [{"formula": "ScIr", "space_group": "Pm-3m", "share_of_atoms": 0.5, "formation_energy_eV_per_atom": -1.122, "structure_is_from": "the Materials Project"}, {"formula": "MgCu2", "space_group": "Fd-3m", "share_of_atoms": 0.25, "formation_energy_eV_per_atom": -0.126, "structure_is_from": "the Materials Project"}, {"formula": "Mg2Cu", "space_group": "Fddd", "share_of_atoms": 0.25, "formation_energy_eV_per_atom": -0.095, "structure_is_from": "the Materials Project"}], "energy_above_that_mixture_meV_per_atom": 94}, "structure": {"cell": {"a": 6.329}, "sites": [["Sc", "4a", 0, 0, 0], ["Mg", "4b", 0.5, 0.5, 0.5], ["Ir", "4c", 0.25, 0.25, 0.25], ["Cu", "4d", 0.75, 0.75, 0.75]], "relaxed_in": "r²SCAN", "before_relaxation": {"source": "a calculated one from the Alexandria database", "space_group": "F-43m", "cell": {"a": 6.383}, "sites": [["Sc", "4a", 0, 0, 0], ["Mg", "4b", 0.5, 0.5, 0.5], ["Ir", "4c", 0.25, 0.25, 0.25], ["Cu", "4d", 0.75, 0.75, 0.75]]}}, "notes_on_the_results": {"notes": ["No lower state came from starting with parallel or opposed spins."]}, "run_times": {"relaxation_and_ground_state": ["The learned potential PET-MAD, first guess at the structure, which DFT may not use (4 atoms): 14 s on 4 vCPUs (AMD EPYC).", "Our DFT code, r²SCAN single point, 7 runs: from 5 s (4 atoms, 8×8×8 k-mesh, light settings) to 12 s (8 atoms, 256 k-points, spin-polarised, light settings) on 4 vCPUs, summing to 57 s.", "Our DFT code, r²SCAN relaxation, 2 runs (4 atoms, 4 steps): 7 s (9×9×9 k-mesh) and 16 s (15×15×15 k-mesh) on 4 vCPUs (AMD EPYC).", "Our DFT code, r²SCAN single point with band energies (4 atoms, 9×9×9 k-mesh, bands at 132 k-points): 10 s on 4 vCPUs (AMD EPYC).", "Our DFT code, r²SCAN single point with density of states (4 atoms, 13×13×13 k-mesh): 10 s on 4 vCPUs (Intel Xeon).", "Our DFT code, r²SCAN+SOC single point with density of states (4 atoms, 13×13×13 k-mesh): 9 s on 16 vCPUs (AMD EPYC).", "Together these used 10 vCPU-minutes."]}}